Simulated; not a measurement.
{"series": "Adsorption of the hydrides of Si, P, S and Cl on bare MgO(100), beyond DFT", "what_changes": "the element", "about": "These values are gathered from the members' own records, and the series may have further members that aren't given here. A pair of members is compared in the methods that have both. The methods disagree on it if two put it in opposite orders, each by more than any stated margin, and it's otherwise too close to tell if one is within that margin. Signs are counted likewise. A percentage is null where the mean size is within the margin. Agreement between methods doesn't show that they're right.", "quantities": [{"quantity": "adsorption energy, in eV", "methods_and_checks": ["Plane-wave PAW DFT, with one adsorbate in a periodic slab's cell. A learned potential proposed the poses, r²SCAN+rVV10 relaxed the best, and the other functionals took its lowest structure, which they relaxed again on metals and left as it was elsewhere, so another form may be lower in them. Each value is for the lowest structure found in which the adsorbate stays whole, counted from the clean slab and the free adsorbate, and is negative for binding. A member that reacted in every start, or in effect in its lowest structure, is missing. Reactions weren't searched for and no barrier was calculated, so a member with no remark on a lower product may be only metastable too. Members can also differ in their cell, as each one's coverage shows, and unlike surfaces in their slab's thickness and in how fully they're ended. The methods beyond DFT are single points on r²SCAN+rVV10's structures. The RPA takes the whole slab and PBEsol's orbitals, and rSE adds renormalised single excitations. A CCSD(T)-corrected value is RPA+rSE's on the slab, or failing that r²SCAN+rVV10's, plus CCSD(T)'s difference from it on a capped cluster."], "members": [{"member": "SiH4", "note": "0.7 per nm²; no bond to the surface; in r²SCAN+rVV10 its class is unchecked against measurements; in RPA+rSE its class is unchecked against measurements; a value beyond DFT has a doubt", "RPA+rSE": -0.31, "RPA": -0.16, "r²SCAN+rVV10": -0.34, "rev-vdW-DF2": -0.25, "RPBE-D3": -0.45, "HSE06-D3": -0.48, "ωB97M-V": -0.35}, {"member": "H2S", "note": "0.7 per nm²; S bonded to the surface's Mg at 2.85 Å, hydrogen-bonded; the search also met a lower product of a reaction, at -0.65 eV in r²SCAN+rVV10; in r²SCAN+rVV10 its class is unchecked against measurements; in RPA+rSE its class passed our check against measurements", "RPA+rSE": -0.28, "RPA": -0.16, "r²SCAN+rVV10": -0.39, "rev-vdW-DF2": -0.31, "RPBE-D3": -0.41, "HSE06-D3": -0.49, "ωB97M-V": -0.28}], "agreement": {"margin": 0.05, "all methods": {"on_each_member's_sign": {"agree": 2, "disagree": 0}, "on_each_pair's_order": {"agree": 0, "disagree": 1}}, "RPA against RPA+rSE": {"on_each_member's_sign": {"agree": 2, "disagree": 0}, "on_each_pair's_order": {"agree": 0, "disagree": 0, "too_close_to_tell": 1}, "mean_difference": 0.135, "mean_absolute_difference_as_percent_of_the_mean_size": 45.8, "mean_absolute_difference_in_changes_between_members_as_percent_of_their_mean_size": null}, "r²SCAN+rVV10 against RPA+rSE": {"on_each_member's_sign": {"agree": 2, "disagree": 0}, "on_each_pair's_order": {"agree": 0, "disagree": 0, "too_close_to_tell": 1}, "mean_difference": -0.07, "mean_absolute_difference_as_percent_of_the_mean_size": 23.7, "mean_absolute_difference_in_changes_between_members_as_percent_of_their_mean_size": null}, "rev-vdW-DF2 against RPA+rSE": {"on_each_member's_sign": {"agree": 2, "disagree": 0}, "on_each_pair's_order": {"agree": 0, "disagree": 0, "too_close_to_tell": 1}, "mean_difference": 0.015, "mean_absolute_difference_as_percent_of_the_mean_size": 15.3, "mean_absolute_difference_in_changes_between_members_as_percent_of_their_mean_size": null}, "RPBE-D3 against RPA+rSE": {"on_each_member's_sign": {"agree": 2, "disagree": 0}, "on_each_pair's_order": {"agree": 0, "disagree": 0, "too_close_to_tell": 1}, "mean_difference": -0.135, "mean_absolute_difference_as_percent_of_the_mean_size": 45.8, "mean_absolute_difference_in_changes_between_members_as_percent_of_their_mean_size": null}, "HSE06-D3 against RPA+rSE": {"on_each_member's_sign": {"agree": 2, "disagree": 0}, "on_each_pair's_order": {"agree": 0, "disagree": 0, "too_close_to_tell": 1}, "mean_difference": -0.19, "mean_absolute_difference_as_percent_of_the_mean_size": 64.4, "mean_absolute_difference_in_changes_between_members_as_percent_of_their_mean_size": null}, "ωB97M-V against RPA+rSE": {"on_each_member's_sign": {"agree": 2, "disagree": 0}, "on_each_pair's_order": {"agree": 0, "disagree": 0, "too_close_to_tell": 1}, "mean_difference": -0.02, "mean_absolute_difference_as_percent_of_the_mean_size": 6.8, "mean_absolute_difference_in_changes_between_members_as_percent_of_their_mean_size": null}}}]}